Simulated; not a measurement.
{"formula": "LaTaS4", "space_group": "I4_1/amd", "property": "electronic permittivity and Born charges", "method": {"name": "HSE06 perturbation theory, with the ions held, on the structure from r²SCAN+rVV10", "program": "dft", "known_error": "In our tests of HSE06 on 19 crystals without moments, the electronic permittivity was typically 2% from the measured one, and at worst 35% too low."}, "notes": ["The indices and the reflectance, at normal incidence, hold well below the gap and above the vibrations, and the polarisability is by Clausius and Mossotti's relation. A single permittivity is a mean over directions, and the single index and the reflectance follow from the mean electronic permittivity. The principal indices are listed lowest first, and the birefringence is their spread.", "Tensors have x along a and y in the plane of a and b, and a Born tensor is that of the atom at its site's listed position, with a row for each direction of the field.", "The values leave out spin–orbit coupling.", "The remaining notes are on the crystal's structure and ground state.", "The gap in r²SCAN+rVV10 is typically 20 to 30% too narrow, by our tests."], "caution": "Some of these results are doubtful; see the notes after them.", "values": {"electronic_permittivity": 5.43, "refractive_index": 2.33, "principal_refractive_indices": [2.248, 2.248, 2.488], "birefringence": 0.24, "reflectance_below_the_gap": 0.16, "electronic_polarisability_Å3_per_formula_unit": 24.0, "electronic_permittivity_tensor": [[5.05, 0, 0], [0, 5.05, 0], [0, 0, 6.19]], "born_charges_e": [{"site": "La", "mean": 4.49, "tensor": [[4.3, 0, 0], [0, 4.3, 0], [0, 0, 4.88]]}, {"site": "Ta", "mean": 3.74, "tensor": [[3.13, 0, 0], [0, 3.13, 0], [0, 0, 4.96]]}, {"site": "S", "mean": -2.06, "tensor": [[-0.49, 0, 0], [0, -3.22, -1.4], [0, -1.31, -2.46]]}]}, "structure": {"origin_choice": 2, "cell": {"a": 9.308, "c": 7.774}, "sites": [["La", "4a", 0, 0.75, 0.125], ["Ta", "4b", 0, 0.25, 0.375], ["S", "16h", 0, 0.0616, 0.1924]], "relaxed_in": "r²SCAN+rVV10", "starting_structure": "a calculated one from the Alexandria database"}, "ground_state": {"method": "r²SCAN+rVV10", "program": "dft", "energy_above_hull_meV_per_atom": 68, "magnetic_order": "none"}, "notes_on_the_results": {"notes": ["The structure's stability wasn't tested in HSE06. In r²SCAN+rVV10 a vibration at Γ is imaginary, at 45i cm⁻¹."]}, "run_times": {"this_property": ["HSE06 single point (12 atoms, 3×3×3 k-mesh): 9 s on 16 vCPUs (Intel Xeon).", "HSE06 DFPT permittivity and Born charges with their ground state (12 atoms, 3×3×3 k-mesh, further k-points of its own for the field's response): 72 s on 32 vCPUs (Intel Xeon).", "Together these used 41 vCPU-minutes."]}}